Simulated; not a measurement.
{"formula": "Cs2InPu3O12", "space_group": "R-3m", "property": "relaxed structure and formation energy", "method": {"name": "r²SCAN", "program": "dft", "known_error": "On compounds of Pa to Cm in our tests, with or without rVV10, it missed over 50 measured formation enthalpies by 0.07 to 0.08 eV per atom and 147 volumes by 2.2% on average."}, "notes": ["A learned potential took the relaxation's first steps, and DFT finished it. No distortion of lower symmetry was looked for, except any that an order of spins or orbitals brings, so the crystal may be unstable against one.", "The values with spin–orbit coupling rest on a further run, with no atom moved and the spins started along c. All the others leave it out. With Pa to Cm we haven't tested the coupling's effect on the formation energy against measurement, and it can differ much between functionals and between programs.", "The hull is built from a list of measured and predicted phases of these elements, in the same method. Most of those were relaxed by a learned potential and then loosely by DFT, which in a few left the potential's cell as it was.", "In our tests the cohesive energies of Th to Cm missed by up to 1 eV per atom.", "The density takes Pu's mass number as 244.", "A label such as O1 counts that element's sites, in the structure's order.", "The formation energy is relative to bcc Cs, tetragonal In, distorted δ-Pu (not its usual form, antiferromagnetic in r²SCAN, unlike the real metal) and O₂ molecules.", "Our list of phases has no other structure of this formula, so none was compared.", "A partly filled 5f shell has several states in r²SCAN, and a calculation can end in one that is up to 0.1 eV per atom above the lowest, with another gap and another ranking of the magnetic orders.", "The moments on plutonium are the spins alone, without the orbital moment, which opposes the spin and is usually as large or larger. The real moments on plutonium, and their order, may be quite different, or they may vanish.", "Plutonium has no stable isotope, so this crystal is radioactive.", "With spin–orbit coupling a gap in r²SCAN is usually too narrow, so it needn't be nearer the real one than the gap without.", "r²SCAN can choose the wrong magnetic order, or give one to a crystal that really has none."], "caution": "Some of these results are doubtful; see the notes after them.", "values": {"formation_energy_eV_per_atom": -2.413, "energy_above_hull_meV_per_atom": 54, "cohesive_energy_eV_per_atom": 5.06, "band_gap_eV": 0.75, "gap_is_direct": false, "least_direct_gap_eV": 0.8, "density_g_per_cm3": 6.62, "volume_Å3_per_atom": 18.17, "magnetic_order": "ferromagnetic", "kind_of_order_is_decided_in_this_method": false, "net_moment_μB_per_formula_unit": 5.0, "formation_energy_with_spin_orbit_eV_per_atom": -2.5, "band_gap_with_spin_orbit_eV": 0.57, "dimensions_of_bonding": 3, "is_polar": false, "nearest_neighbours_Å": {"Pu–O": 1.91, "In–O": 2.14, "Cs–O": 3.38}, "neighbours": {"Cs": "12 O (6 at 3.38 to 3.39 and 6 at 3.84 to 3.85 Å) [6 more O at 4.00 Å]", "In": "6 O at 2.14 Å [InO₆ octahedron, angles 87 to 93°]", "Pu": "6 O (2 at 1.91 and 4 at 2.10 Å) [PuO₆ octahedron]", "O1": "2 Pu at 2.10 Å (141° apart) and 3 Cs (1 at 3.38, 1 at 3.84 and 1 at 3.85 Å)", "O2": "1 Pu at 1.91 Å, 1 In at 2.14 Å and 1 Cs at 3.39 Å"}, "shortest_distances_of_other_pairs_Å": {"In–Pu": 3.79, "Pu–Pu": 3.95}, "lowest_mixture_of_other_formulas": [{"formula": "CsPuO4", "space_group": "P2_1/c", "share_of_atoms": 0.667, "formation_energy_eV_per_atom": -2.418, "structure_is_by_analogy": true}, {"formula": "PuO2", "space_group": "Fm-3m", "share_of_atoms": 0.167, "formation_energy_eV_per_atom": -3.581, "structure_is_from": "the Materials Project"}, {"formula": "In2O3", "space_group": "Ia-3", "share_of_atoms": 0.139, "formation_energy_eV_per_atom": -1.851, "structure_is_from": "the Materials Project"}, {"formula": "O2", "space_group": "C2/m", "share_of_atoms": 0.028, "formation_energy_eV_per_atom": -0.028, "structure_is_from": "the Materials Project"}], "energy_above_that_mixture_meV_per_atom": 54}, "structure": {"cell": {"a": 7.909, "c": 18.114}, "sites": [["Cs", "6c", 0, 0, 0.3767], ["In", "3a", 0, 0, 0], ["Pu", "9d", 0.5, 0, 0.5], ["O", "18h", 0.1267, 0.8733, 0.1875], ["O", "18h", 0.1311, 0.8689, 0.9354]], "relaxed_in": "r²SCAN", "before_relaxation": {"source": "a calculated one from the Alexandria database", "space_group": "R-3m", "cell": {"a": 7.939, "c": 18.472}, "sites": [["Cs", "6c", 0, 0, 0.3763], ["In", "3a", 0, 0, 0], ["Pu", "9d", 0.5, 0, 0.5], ["O", "18h", 0.1264, 0.8736, 0.1861], ["O", "18h", 0.1323, 0.8677, 0.9352]]}}, "notes_on_the_results": {"notes": ["Through its 6 O, In shares corners with 6 Pu. Through its 6 O, Pu shares corners with 2 In and 4 Pu (Pu–O–Pu 141°). That count leaves out Cs.", "The magnetic order is undecided, since an order that lay near or below parallel spins in rougher runs has no final run on this structure.", "A distortion to a lower symmetry strains the crystal by up to 0.6% and shifts atoms by up to 0.09 Å, which is averaged out in the structure that is given. Before that averaging, 1/3 of Pu has 6 O (2 at 1.96 and 4 at 2.01 Å) and 2/3 has 6 O (2 at 1.89, 2 at 2.10 and 2 at 2.19 Å).", "The band gap is indirect, from a point near k = (0.21, 0.21, 1.48) to the zone-boundary point k = (0, 0, 1.5). Both edges of the gap belong to the majority spin. The least direct gap within one spin lies at the zone-boundary point k = (0, 0, 1.5). r²SCAN puts the filled 5f levels of plutonium too high and the empty ones too low, so the real gap may be much wider than r²SCAN's, as it was by 1.5 to 2 eV in our tests of three dioxides. Here k is in the reciprocal axes of the conventional cell."]}, "run_times": {"relaxation_and_ground_state": ["The learned potential PET-OMat, first guess at the structure, which DFT may not use (18 atoms): 14 s on 4 vCPUs (AMD EPYC).", "r²SCAN single point, 3 runs (18 atoms): from 12 s (108 k-points, light settings) to 22 s (98 k-points, spin-polarised, light settings) on 4 vCPUs (AMD EPYC), summing to 54 s.", "r²SCAN single point, 19 runs (spin-polarised): from 17 s (18 atoms, 128 k-points, light settings) to 9.4 min (36 atoms, 54 k-points, light settings) on 16 vCPUs, summing to 47 min.", "r²SCAN relaxation, 5 runs (spin-polarised): from 2.0 min (18 atoms, 5×5×5 k-mesh, 7 steps) to 23 min (36 atoms, 36 k-points, 11 steps) on 16 vCPUs (Intel Xeon), summing to 47 min.", "r²SCAN single point with band energies, 4 runs (18 atoms, spin-polarised): from 61 s (48 k-points, bands at 15 k-points) to 3.0 min (5×5×5 k-mesh, bands at 135 k-points) on 16 vCPUs (Intel Xeon), summing to 7.5 min.", "r²SCAN+SOC single point with band energies, 2 runs (18 atoms, 48 k-points): 5.3 min (bands at 15 k-points) and 30 min (with a search for the band edges over many further k-points) on 16 vCPUs (Intel Xeon).", "Together these used 37 vCPU-hours."]}}